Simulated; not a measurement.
{"formula": "Si3N4", "space_group": "P31c", "property": "a dopant's or impurity's charge states, levels and formation energy", "of": {"defect": "Pb on Si's site", "site": ["Si", "6c", 0.082, 0.5124, 0]}, "series": ["Guests on Si's site in Si3N4 (P31c)", "Pb on Si's site in different crystals"], "results": {"r²SCAN": {"method": {"name": "r²SCAN supercell at one k-point, searched from several starting structures in PBEsol, corrected for its size, and set against HSE06's band edges, with the energies of the states that are stable or nearly so from a larger supercell of 168 atoms", "program": "VASP 6.6.1 for the supercells and the alignment of the band edges, and our DFT code for the host's permittivities, gap in HSE06 and competing phases, with our own scripts for the search, the relaxations and the size correction", "known_error": "As it's run here, against 16 measured levels of s and p elements on a site (12 in Si or Ge), this method was 0.09 eV off on average, or 7% of the gap (34% at worst), where guessing mid-gap is 31% off. That passed our mark. It gave no value for 2 more. The tests of the method as it's run here weren't blind: the calculation, and our rules for which values count, were refined after results on those cases had been seen, though nothing was fitted to them. Formation energies were checked only for 8 interstitial 3d metals in Si, and were 0.43 eV (16%) from measured ones on average, and mostly too low.", "formation_energies": "They are VASP's, all lowered by 0.05 eV, which is our DFT code's difference from it on single points at a charge of 0, each with its own elements. That is because VASP's PAW files here are lighter."}, "values": {"host_band_gap_in_HSE06_eV": 6.13, "stable_charges": [0, -2], "transition_levels": [{"charges": "0/-2", "above_valence_band_eV": 3.31, "below_conduction_band_eV": 2.82}], "formation_energy_with_fermi_level_at_valence_band_top_eV": {"0": 5.47, "-1": 9.28, "-2": 12.1}, "formation_energy_with_fermi_level_in_mid_gap_eV": 5.47, "growth_for_these_energies": {"favours_the_defect": "most", "chemical_potentials_from_elements_at_0_K_eV": {"Pb": 0.0, "Si": -1.6}, "in_equilibrium_with": ["N₂ gas at 1000 K and 1 bar", "elemental Pb"]}, "capture_of_a_carrier": {"charge_before": -1, "captures": "electron", "zero_phonon_line_eV": 3.32, "relaxation_energy_eV": 0.98, "mean_phonon_energy_meV": 89, "huang_rhys_factor": 11.1, "classical_barrier_to_nonradiative_capture_eV": 1.39, "emission_peak_if_radiative_eV": 2.33, "emission_width_at_300_K_eV": 0.72}}, "bader_charges": {"method": "Bader's partition of r²SCAN's density in our DFT code, on VASP's structures and spins, in units of e. They are usually much smaller than formal charges.", "by_the_cell's_charge": {"0": {"guest": 1.84, "atom_that_it_replaces": 3.21, "nearest_neighbours": [{"element": "N", "count": 4, "mean_charge": -2.09, "in_the_perfect_crystal": -2.41}]}, "−2": {"guest": 1.15, "atom_that_it_replaces": 3.21, "nearest_neighbours": [{"element": "N", "count": 5, "mean_charge": -2.31, "in_the_perfect_crystal": -2.41}]}}}, "second_code": {"method": "Our DFT code repeated the stable states in r²SCAN as single points on VASP's structures and spins, with its own PAW files and its own energies of the elements. It then searched each for a lower electronic state, with the spin free and the atoms held. The structures, the band edges, any change in a larger supercell and any hydrogen-like estimate are taken from the first calculation, so those aren't checked. For a localised carrier only the closed shell at its structure was repeated, since its energy is taken from that.", "levels_above_valence_band": {"(0/−2)": {"VASP_eV": 3.31, "dft_eV": 3.3, "difference_as_percent_of_the_gap": -0.1}}, "formation_energy_from_the_elements_in_mid_gap": {"VASP_eV": 7.12, "dft_eV": 7.07, "difference_as_percent": -0.7}, "search_by_charge": {"0": "It found no state more than 0.05 eV lower.", "−2": "It found no state more than 0.05 eV lower."}}, "g0w0": {"method": "Our DFT code ran G₀W₀ from r²SCAN, without spin–orbit coupling, on the host's own cell, with a k-mesh of 3×2×2, and on the defect's closed shells, with the supercell's 84 sites and one k-point. A closed shell's quasiparticle gives the level with the atoms held, and our own code corrects that for the cell's size, taking its charge as a point. VASP's energy of the relaxation that follows is added where an electron leaves, and subtracted where one arrives. A level that takes several electrons at once is the mean of its steps. These levels weren't converged in the cell's size or checked against measurements, and a d or f level can depend strongly on the functional from which G₀W₀ starts.", "host's_gap_eV": 6.94, "levels": {"(0/−2)": {"r²SCAN's_level_as_percent_of_HSE06's_gap": 54, "G₀W₀'s_level_above_its_valence_band_eV": 3.52, "as_percent_of_its_gap": 51, "steps": [{"from_charge": 0, "to_charge": -1, "G₀W₀'s_level_with_the_atoms_held_eV": 5.49, "r²SCAN's_relaxation_energy_eV": 1.39, "change_in_a_larger_supercell_eV": -0.01}, {"from_charge": -2, "to_charge": -1, "G₀W₀'s_level_with_the_atoms_held_eV": 2.26, "r²SCAN's_relaxation_energy_eV": 0.75, "change_in_a_larger_supercell_eV": -0.06}]}}}}, "HSE06": {"method": {"name": "HSE06 supercell at one k-point, with the atoms relaxed from where r²SCAN left them after a search in PBEsol, and corrected for its size, with r²SCAN's changes of energy in a larger supercell of 168 atoms", "program": "Our DFT code, after the semilocal runs in VASP 6.6.1, with our own scripts for the search, the relaxations and the size correction", "known_error": "As it's run here, against 18 measured levels of s and p elements on a site (13 in Si or Ge), this method was 0.08 eV off on average, or 9% of the gap (36% at worst), and mostly too high, where guessing mid-gap is 32% off. That passed our mark. The tests of the method as it's run here weren't blind: the calculation, and our rules for which values count, were refined after results on those cases had been seen, though nothing was fitted to them."}, "values": {"host_band_gap_eV": 6.13, "stable_charges": [0, -2], "further_charges_may_be_stable": true, "transition_levels": [{"charges": "0/-2", "above_valence_band_eV": 3.36, "below_conduction_band_eV": 2.77}]}}, "DD-RSH-CAM": {"method": {"name": "DD-RSH-CAM supercell at one k-point, with the atoms relaxed from where r²SCAN left them after a search in PBEsol, and corrected for its size, with r²SCAN's changes of energy in a larger supercell of 168 atoms", "program": "Our DFT code, after the semilocal runs in VASP 6.6.1, with our own scripts for the search, the relaxations and the size correction", "known_error": "As it's run here, against 16 measured levels of s and p elements on a site (13 in Si or Ge), this method was 0.10 eV off on average, or 10% of the gap (42% at worst), and mostly too high, where guessing mid-gap is 31% off. That passed our mark. It gave no value for 2 more. The tests of the method as it's run here weren't blind: the calculation, and our rules for which values count, were refined after results on those cases had been seen, though nothing was fitted to them."}, "values": {"host_band_gap_eV": 7.26, "stable_charges": null, "transition_levels": [{"charges": "+2/+1", "above_valence_band_eV": null, "below_conduction_band_eV": null}, {"charges": "+1/0", "above_valence_band_eV": null, "below_conduction_band_eV": null}, {"charges": "0/-2", "above_valence_band_eV": 4.18, "below_conduction_band_eV": 3.08}]}}}, "agreement": "The functionals r²SCAN and HSE06 agree that this defect can turn negative (an acceptor level), and that it is stable at a charge of 0 and −2. A level counts here however deep it is, and needn't dope the crystal. Further charges may be stable in HSE06. The defect has no settled list of charges in DD-RSH-CAM. The one level that can be compared is (0/−2): r²SCAN, HSE06 and DD-RSH-CAM put it 54%, 55% and 58% of the way up their gaps, and differ by 4% of the gap. Levels that aren't settled in DD-RSH-CAM are left out of this comparison, and may differ more. These results aren't independent: the hybrids start from r²SCAN's structures and spins, or from each other's, and try no other charge, and r²SCAN takes HSE06's band edges.", "formation_energy_from_the_elements_in_mid_gap": {"about": "The guest comes from its element at 0 K, and any atom that it replaces returns to its own, so no compound limits their chemical potentials. The Fermi level is in the middle of HSE06's gap, and each method has its own lowest charge there. The elements have r²SCAN's structures and magnetic orders in each method, but for weak moments and moves worth under 0.05 eV, and any change that r²SCAN found in a larger supercell is added in each. Unless it's noted otherwise, the r²SCAN and rev-vdW-DF2 values are VASP's, shifted by our DFT code's difference from it on single points in r²SCAN. The HSE06 value comes from the same code and supercells as its levels, with no dispersion forces. The rev-vdW-DF2 value comes from single points in VASP on r²SCAN's structures and spins, at each charge within 0.5 eV of the lowest in r²SCAN. HSE06's and rev-vdW-DF2's formation energies haven't been checked against measurements. The charge in mid-gap is 0 in r²SCAN, 0 in HSE06, −2 in rev-vdW-DF2.", "r²SCAN": {"program": "VASP, shifted towards our DFT code", "charge": 0, "energy_eV": 7.07}, "HSE06": {"program": "our DFT code", "charge": 0, "energy_eV": 7.11, "by_charge_with_fermi_level_at_valence_band_top_eV": {"0": 7.11, "−2": 13.83}}, "rev-vdW-DF2": {"program": "VASP, shifted towards our DFT code", "charge": -2, "energy_eV": 7.04}, "agreement": {"on_the_sign": "they agree", "spread_eV": 0.07, "spread_as_percent_of_the_mean_size": 1}}, "explaining_quantities": {"about": "These are for the first supercell, and the charges that came out stable, except those whose energy is only an estimate. Each functional relaxes from the last one's structure, and stops once it's predicted to gain under 8 meV more (16 in r²SCAN, after its first step), so distances may be a few hundredths of an Å off its own minimum, or still the last one's. One k-point can split bonds that should be equal, by as much as 6% for a soft centre in a narrow gap, and so a splitting of that size doesn't show a real distortion. A guest's move off its site may be false too. Orbitals are Kohn–Sham ones at the supercell's one k-point, which misses the band edges, and count from that functional's own valence-band top with no correction for the cell's charge, so they aren't transition levels. The nearest atoms needn't all be bonded.", "host_band_edges_on_r²SCAN's_structure_with_the_mean_potentials_aligned": {"r²SCAN": {"valence_band_top_eV": 0.0, "conduction_band_bottom_eV": 5.33}, "HSE06": {"valence_band_top_eV": -0.71, "conduction_band_bottom_eV": 5.42}}, "host_static_permittivity_in_r²SCAN_principal_values": [7.6, 7.8, 7.8], "r²SCAN": {"moments_and_shares": "within VASP's atomic spheres", "nearest_atoms_of_the_replaced_atom_Å": {"N": [1.73, 1.74, 1.74, 1.75]}, "by_charge": {"+1": {"is_settled": false, "nearest_atoms_Å": {"N": [2.0, 2.05, 2.05, 2.16]}, "guest_off_its_site_Å": 0.25, "largest_move_of_a_host_atom_Å": 0.44, "percent_of_the_trapped_carrier_on_the_guest": 1}, "0": {"nearest_atoms_Å": {"N": [2.0, 2.06, 2.06, 2.06]}, "guest_off_its_site_Å": 0.14, "largest_move_of_a_host_atom_Å": 0.4, "the_cell's_moment_μB": 0, "highest_filled_orbital": {"eV": -0.1, "percent_on_the_guest": 0}, "lowest_empty_orbital": {"eV": 3.74, "percent_on_the_guest": 36}}, "-2": {"nearest_atoms_Å": {"N": [2.25, 2.31, 2.37, 2.61, 2.71]}, "guest_off_its_site_Å": 1.98, "largest_move_of_a_host_atom_Å": 0.3, "the_cell's_moment_μB": 0, "highest_filled_orbital": {"eV": 1.37, "percent_on_the_guest": 0}, "lowest_empty_orbital": {"eV": 5.65, "percent_on_the_guest": 22}}}}, "HSE06": {"moments_and_shares": "Hirshfeld's and Voronoi's, in our DFT code", "nearest_atoms_of_the_replaced_atom_Å": {"N": [1.73, 1.74, 1.74, 1.75]}, "by_charge": {"0": {"nearest_atoms_Å": {"N": [2.02, 2.04, 2.06, 2.06]}, "guest_off_its_site_Å": 0.12, "largest_move_of_a_host_atom_Å": 0.4, "the_cell's_moment_μB": 0, "highest_filled_orbital": {"eV": -0.12, "percent_on_the_guest": 0}, "lowest_empty_orbital": {"eV": 4.81, "percent_on_the_guest": 30}}, "-2": {"nearest_atoms_Å": {"N": [2.25, 2.29, 2.36, 2.61, 2.71]}, "guest_off_its_site_Å": 1.98, "largest_move_of_a_host_atom_Å": 0.3, "the_cell's_moment_μB": 0, "highest_filled_orbital": {"eV": 1.31, "percent_on_the_guest": 2}, "lowest_empty_orbital": {"eV": 6.41, "percent_on_the_guest": 13}}}}, "DD-RSH-CAM": {"moments_and_shares": "Hirshfeld's and Voronoi's, in our DFT code", "nearest_atoms_of_the_replaced_atom_Å": {"N": [1.73, 1.74, 1.74, 1.75]}, "by_charge": {"+2": {"is_settled": false, "nearest_atoms_Å": {"N": [2.06, 2.1, 2.3, 2.34, 2.57]}, "guest_off_its_site_Å": 1.63, "largest_move_of_a_host_atom_Å": 0.93, "the_cell's_moment_μB": 0, "highest_filled_orbital": {"eV": -0.13, "percent_on_the_guest": 0}, "lowest_empty_orbital": {"eV": 2.83, "percent_on_the_guest": 34}}, "+1": {"is_settled": false, "nearest_atoms_Å": {"N": [1.99, 2.03, 2.03, 2.16]}, "guest_off_its_site_Å": 0.25, "largest_move_of_a_host_atom_Å": 0.42, "the_cell's_moment_μB": 1, "moment_on_the_guest_μB": 0.02, "highest_filled_orbital": {"eV": -0.17, "percent_on_the_guest": 0}, "lowest_empty_orbital": {"eV": 2.3, "percent_on_the_guest": 2}}, "0": {"is_settled": false, "nearest_atoms_Å": {"N": [2.0, 2.05, 2.05, 2.06]}, "guest_off_its_site_Å": 0.12, "largest_move_of_a_host_atom_Å": 0.39, "the_cell's_moment_μB": 0, "highest_filled_orbital": {"eV": -0.12, "percent_on_the_guest": 0}, "lowest_empty_orbital": {"eV": 6.06, "percent_on_the_guest": 30}}, "-2": {"is_settled": false, "nearest_atoms_Å": {"N": [2.24, 2.28, 2.34, 2.63, 2.73]}, "guest_off_its_site_Å": 1.93, "largest_move_of_a_host_atom_Å": 0.31, "the_cell's_moment_μB": 0, "highest_filled_orbital": {"eV": 1.45, "percent_on_the_guest": 27}, "lowest_empty_orbital": {"eV": 7.55, "percent_on_the_guest": 11}}}}}, "structure": {"host": {"relaxed_in": "r²SCAN", "relaxed_by": "our DFT code", "cell": {"a": 7.753, "c": 5.62}, "sites": [["Si", "6c", 0.082, 0.5124, 0], ["Si", "6c", 0.0863, 0.8328, 0.2922], ["N", "2a", 0, 0, 0.2929], ["N", "2b", "1/3", "2/3", 0.9444], ["N", "6c", 0.0034, 0.6852, 0.0387], ["N", "6c", 0.0456, 0.3902, 0.2727]], "starting_structure": "a calculated one from the Materials Project"}, "defect_in_r²SCAN": {"supercell_vectors_Å": [[3.876, -6.714, 5.62], [-7.753, 0.0, 5.62], [-3.876, -6.714, -5.62]], "the_16_nearest_atoms_from_the_guest_by_charge_Å": {"+1, not settled": [["N", -0.17, -1.2, -1.59], ["N", -1.33, 1.53, 0.27], ["N", 0.42, -0.73, 1.87], ["N", 1.66, 1.36, -0.26], ["N", 2.66, -1.12, 0.25], ["Si", 1.87, -1.61, 1.74], ["Si", -2.13, 1.81, -1.19], ["Si", -0.86, -0.41, -2.94], ["N", -1.16, 1.28, -2.56], ["Si", -0.82, -0.35, 2.96], ["Si", -0.14, -2.86, -1.22], ["Si", -1.11, 2.39, 1.7], ["Si", 3.18, 0.52, 0.04], ["Si", 1.32, 3.05, 0.06], ["N", -0.94, -3.26, 0.25], ["N", 0.46, 3.13, 1.56]], "0": [["N", -0.35, -1.27, -1.51], ["N", -1.47, 1.41, 0.32], ["N", 1.57, 1.29, -0.35], ["N", 0.26, -0.85, 1.86], ["N", 2.53, -1.19, 0.29], ["Si", 1.73, -1.69, 1.78], ["Si", 3.01, 0.48, 0.07], ["Si", -2.25, 1.72, -1.14], ["N", -1.3, 1.2, -2.52], ["Si", -0.99, -0.49, -2.87], ["Si", -1.23, 2.3, 1.73], ["Si", 1.2, 2.9, 0.08], ["Si", -0.95, -0.44, 2.97], ["Si", -0.28, -2.92, -1.18], ["N", 0.33, 3.06, 1.59], ["N", -1.07, -3.36, 0.28]], "-2": [["N", 0.32, 2.22, 0.02], ["N", 1.53, -0.41, -1.68], ["N", 1.83, -0.07, 1.51], ["N", -0.78, -0.28, 2.47], ["N", 0.68, -2.63, -0.03], ["Si", 0.84, 0.38, 2.75], ["N", -1.95, 1.62, -1.51], ["Si", 1.51, -2.06, -1.49], ["Si", -0.45, 2.57, -1.39], ["Si", 0.86, 0.34, -3.01], ["N", -1.81, -2.26, -1.49], ["Si", -1.0, -3.11, -0.21], ["Si", -3.08, 1.31, -0.21], ["N", -2.48, 1.85, 1.35], ["N", -0.75, -0.31, -3.3], ["Si", 0.54, 3.06, 1.43]]}}}, "notes": {"on all the methods": ["Charges from +2 to −2 were calculated, in a supercell of 84 atoms whose images lie 9.6 Å apart. There, at one mean-value k-point, away from Γ, VASP relaxed 111 defect structures with PBEsol, and then, with r²SCAN, the best at each charge that the defect held. A relaxation stops, often at its first step in the second functional, once it is predicted to gain under 4 meV more in the first or 8 meV in the second (16 after its first step), and that gain is counted. One that runs out of steps may have up to 50 meV left. The size correction (after Kumagai and Oba) uses a static permittivity of 7.6 to 7.8 by axis. Of the structures in PBEsol, 32 began from random distortions on the reported site, at charges of +2, 0, −1 and −2, and twelve of these came to no usable end. Where PBEsol left other forms near the best there, the lowest few were relaxed in r²SCAN too. Last, three in PBEsol began from the best structure of a nearby charge. That stage found no clearly lower state that is counted. Each of two sites of Si had its own search through the charges. The numbers here are for the site Si1, on which the defect costs least in r²SCAN, to within 0.1 eV, in mid-gap.", "Spin–orbit coupling is left out, and could move a level in the 6p shell of Pb by half an eV or more, though hardly one in its 6s shell.", "The levels on the other site are only for information, and are from r²SCAN's energies in the first supercell, counted from HSE06's valence-band top. On Si2 it costs 0.28 eV more in mid-gap, and has (+1/0) at 0.34 eV; (0/−1) at 4.09 eV; (−1/−2) at 4.12 eV; (−2/−3) at 5.37 eV; (−3/−4) at 5.54 eV.", "An electron that might trap itself beside it wasn't sought.", "Only the nearest neighbours are listed, so longer bonds may be left out.", "An element's sites are numbered in the order in which the structure lists them.", "Every value leaves out spin–orbit coupling, which in r²SCAN hardly changes the host's gap.", "The host was relaxed with its symmetry kept. On a coarser k-mesh that both codes took, VASP's gap with the supercell's PAW files differs from our DFT code's in HSE06 by +0.006 eV (+0.1%), and in DD-RSH-CAM by +0.043 eV (+0.6%). The conduction-band bottom is set by our DFT code's gap, so depths below it from VASP's cells would change by as much against VASP's own.", "DD-RSH-CAM's share of exact exchange comes from the electronic permittivity in r²SCAN, and wasn't made self-consistent. Fitted to the screening in the random-phase approximation on r²SCAN's bands, its inverse range is 1.46 Å⁻¹.", "The search can still miss a lower structure. In 91 settled defects of a random sample, twelve further random starting structures at each charge that they held lowered the least energy at some Fermi level by over 0.1 eV in 11, in r²SCAN's first supercell. The median of those falls was 0.4 eV (17% of the gap), and the largest 1.9 eV. Counting unstable charges too, 27 of 424 states fell by over 0.1 eV. This record's values include no such further random structures.", "To scale any error here, 0.1 eV is 1.6% of this crystal's gap in HSE06. The tests and other runs of ours that the methods' notes cite mostly used earlier builds of the programs."], "on r²SCAN": ["Aligned by the mean electrostatic potential, HSE06's valence-band top lies 0.71 eV below r²SCAN's, and its conduction-band bottom 0.09 eV above r²SCAN's, whose gap is 5.33 eV with the supercell's settings. Unless it is said below, a deep level stays put while those edges move, so its depth changes by that edge's shift.", "With r²SCAN, VASP also relaxed the states that are stable or nearly so in a larger supercell, of 168 atoms whose images lie 13.4 Å apart, and corrected them likewise. That changed their energies by +0.09 eV at +2, −0.03 eV at +1 with the hole trapped, −0.04 eV at 0, −0.05 eV at −1 and −0.11 eV at −2. The results include those changes, while the structures and the relaxation that follows a capture are the first cell's. Any other charge takes the change of the nearest one that was repeated without a trapped carrier. Counting from the valence-band top, the first cell alone gave (+1/0) at 0.16 eV; (0/−2) at 3.35 eV. Not all of that is settled.", "The level (0/−2) takes more than one electron at once (negative U), and there the charge −1 lies 0.50 eV higher.", "At a charge of 0, it has 4 N at 2.00 to 2.06 Å, where Si had 4 N at 1.74 Å. At a charge of −2, it has 5 N at 2.25 to 2.71 Å, where Si had 4 N at 1.74 Å (of which 1 N is now 3.82 Å away), and lies 2.0 Å off the site. At a charge of +1 the defect has the localised hole. 65% of its orbital is on one N, with 15% in all on two more N nearby. The first N's 2 bonds to Si, of 1.70 Å, lengthen by 0.06 Å, and its bond to Pb, of 2.06 Å, lengthens by 0.10 Å.", "At a charge of +2 it or the atoms near it can rearrange, but the best such structure that was found misses being stable by 0.26 eV where it comes nearest: it has 4 N at 2.10 to 2.39 Å, where Si had 4 N at 1.74 Å (of which 1 N is now 4.31 Å away), and lies 1.7 Å off the site, and one N atom has moved 0.9 Å away from the defect's site, and two N have formed a bond of 1.51 Å.", "At a charge of −1 the defect can capture an electron from the conduction-band bottom, which frees 3.32 eV. The atoms then move, by 1.3 amu^½ Å in mass-weighted distance, and give 0.98 eV to phonons, so the emission peaks at 2.33 eV. Of that relaxation, 0.21 eV is the correction for the cell's size, mostly for the ions' polarisation beyond it. The motion and its forces are only those within the cell. By the forces that set off that motion, the phonons' mean energy is 89 meV, and so the Huang–Rhys factor is 11. That makes the band 0.69 eV wide at half its height in the cold, and 0.72 eV at 300 K. The two states' parabolas cross 1.4 eV up, which is the classical barrier to capture without light. Any error in HSE06's gap passes into these energies. This capture is at the level (−1/−2), 2.81 eV above the valence-band top and 3.32 eV below the conduction-band bottom. That isn't among the levels above, since the state at a charge of −1 misses being stable by 0.50 eV where it comes nearest. In that state, with one unpaired electron and 74% of the atoms' spin on one N, it has 5 N at 2.30 to 2.69 Å, where Si had 4 N at 1.74 Å (of which 1 N is now 3.92 Å away), and lies 2.0 Å off the site. Stiff modes rule the phonons' mean energy, so the Huang–Rhys factor is a lower bound. The electron is taken from its band's edge, though by this method it first traps itself in this crystal, by 0.35 eV, which would lower the zero-phonon line by as much. In our tests of an earlier version of this method in GaN, emission peaks were 0.15 to 0.9 eV too low, or 4 to 26% of its gap.", "A hole traps itself beside it by 0.16 eV, and in the perfect crystal by perhaps 0.29 eV, so the defect hardly binds it, and the energy and levels at a charge of +1 aren't counted.", "These numbers aren't settled, and are only for information. With the Fermi level at the valence-band top, the formation energy came out at 5.57 eV at a charge of +2 and 5.31 eV at +1. A localised carrier's energy is from an orbital of the distorted cell without it, and moves with its band edge from r²SCAN to HSE06. Counted from the valence-band top, the runs put the level (+1/0) at 0.16 eV.", "N₂ is taken as no richer than at 1000 K and 1 bar, and all else is at 0 K. With the Fermi level less than 0.08 eV below the conduction-band bottom its energy is below zero, so it would form until it had pushed the Fermi level back.", "The supercell's shape and volume were held, and the strain around this Pb reaches its images, so the formation energies may be too high or too low.", "HSE06 often makes so wide a gap too narrow, by a few tenths of an eV or, in the widest, by over 2 eV, so levels may lie further from one edge or both than is given, and one just inside the true gap may be missed. The edges' error also passes into the formation energies of charged states, and of those with a shallow or localised carrier.", "The chemical potentials rest on energies at 0 K in r²SCAN, by our DFT code, of the elements, the host and any competing phases, each relaxed within its symmetry and searched for lower magnetic states in small cells. Those phases were picked from lists of known and predicted crystals by earlier calculations and learned potentials' estimates, so one may have been missed. Unmeasured cells that seem to be only the host with a little of the guest weren't counted.", "At a charge of −2 it has moved so far that it is really an interstitial beside a vacancy."], "on HSE06": ["Our DFT code then relaxed the perfect cell and six of the defect's structures in HSE06, on the same lattice. The perfect cell's atoms moved by up to 0.01 Å, which gained 0.01 eV, and the defect's structures were given the same moves beforehand. The valence-band top and the gap of 6.13 eV are HSE06's by our DFT code for the crystal's own cell, whose atoms were relaxed likewise, but on a k-mesh and with its symmetry kept. That hardly changed the gap.", "The study in r²SCAN has these doubts. A hole traps itself beside it by 0.16 eV, and in the perfect crystal by perhaps 0.29 eV, so the defect hardly binds it, and the energy and levels at a charge of +1 aren't counted. The hybrid started only from its structures, so a level beside a charge of +1 isn't settled here either.", "At each structure's end our DFT code searched for a lower electronic state, with the net spin free. The atoms were held in that search, so it can miss a state that is lower only once they have moved. For the states that count it found none more than 0.03 eV lower.", "With r²SCAN, VASP also relaxed the states that are stable or nearly so in a larger supercell, of 168 atoms whose images lie 13.4 Å apart, and corrected them likewise. That changed their energies by +0.09 eV at +2, −0.03 eV at +1, −0.04 eV at 0, −0.05 eV at −1 and −0.11 eV at −2. HSE06 wasn't run in that cell, and its energies at those charges are given the same changes. Any other charge takes the change of the nearest one that was repeated without a trapped carrier. Where its own hole is spread and not trapped, that state takes the change of the one without it.", "As the Fermi level rises through the gap, the defect's charge goes from 0 to −2. (0/−2) lies 3.36 eV above the valence-band top and 2.77 eV below the conduction-band bottom. It takes more than one electron at once (negative U), and there the charge −1 lies 0.73 eV higher. No positive state was found to be stable in the gap (though the crossing (+1/0) lies only 0.22 eV inside the valence band).", "Counting from the valence-band top, the study from r²SCAN's energies, in the same gap, has (+1/0) at 0.16 eV; (0/−2) at 3.31 eV. That study's energy at a charge of +1 isn't plain r²SCAN's, whose self-interaction tends to spread a carrier. The trapped hole's energy is taken from its orbital, as calculated in the same structure without that carrier. Not all of that study's levels are settled.", "At a charge of 0, it has 4 N at 2.02 to 2.06 Å, where Si had 4 N at 1.74 Å. At a charge of −2, it has 5 N at 2.25 to 2.71 Å, where Si had 4 N at 1.74 Å (of which 1 N is now 3.81 Å away), and lies 2.0 Å off the site.", "At a charge of +2 it can rearrange, but the best such structure that was found misses being stable by 0.33 eV where it comes nearest: it has 4 N at 2.07 to 2.34 Å, where Si had 4 N at 1.74 Å (of which 1 N is now 4.26 Å away), and lies 1.7 Å off the site, and one N atom has moved 0.9 Å away from the defect's site, and two N have formed a bond of 1.50 Å.", "The defect's own relaxation in HSE06 gained 0.05 eV at +2, 0.01 eV at +1, 0.01 eV at 0, 0.01 eV at −1 and 0.01 eV at −2.", "HSE06 often makes so wide a gap too narrow, by a few tenths of an eV or, in the widest, by over 2 eV, so levels may lie further from one edge or both than is given, and one just inside the true gap may be missed.", "At a charge of −2 it has moved so far that it is really an interstitial beside a vacancy."], "on DD-RSH-CAM": ["Our DFT code then relaxed the perfect cell and six of the defect's structures in DD-RSH-CAM, on the same lattice. The perfect cell's atoms moved by up to 0.02 Å, which gained 0.04 eV, and the defect's structures were given the same moves beforehand. The valence-band top and the gap of 7.26 eV are DD-RSH-CAM's by our DFT code for the crystal's own cell, whose atoms were relaxed likewise, but on a k-mesh and with its symmetry kept. That widened the gap by 0.02 eV. DD-RSH-CAM's share of exact exchange falls from 100% at short range to 25% at long range, which is the inverse of the crystal's electronic permittivity, and is half way between at 0.3 Å.", "The study in r²SCAN has these doubts. A hole traps itself beside it by 0.16 eV, and in the perfect crystal by perhaps 0.29 eV, so the defect hardly binds it, and the energy and levels at a charge of +1 aren't counted. The hybrid started only from its structures, so a level beside a charge of +1 isn't settled here either.", "At each structure's end our DFT code searched for a lower electronic state, with the net spin free. The atoms were held in that search, so it can miss a state that is lower only once they have moved. For the states that count it found none more than 0.03 eV lower.", "With r²SCAN, VASP also relaxed the states that are stable or nearly so in a larger supercell, of 168 atoms whose images lie 13.4 Å apart, and corrected them likewise. That changed their energies by +0.09 eV at +2, −0.03 eV at +1, −0.04 eV at 0, −0.05 eV at −1 and −0.11 eV at −2. DD-RSH-CAM wasn't run in that cell, and its energies at those charges are given the same changes. Any other charge takes the change of the nearest one that was repeated without a trapped carrier. Where its own hole is spread and not trapped, that state takes the change of the one without it.", "As the Fermi level rises through the gap, the defect's charge seems to go from +2 to +1, then 0, then −2. (+2/+1) isn't settled, and came out 0.31 eV above the valence-band top and 6.95 eV below the conduction-band bottom. (+1/0) isn't settled, and came out 0.48 eV above the valence-band top and 6.78 eV below the conduction-band bottom. (0/−2) lies 4.18 eV above the valence-band top and 3.08 eV below the conduction-band bottom. It takes more than one electron at once (negative U), and there the charge −1 lies 0.73 eV higher.", "Counting from the valence-band top, the study from r²SCAN's energies, in HSE06's gap of 6.1 eV, has (+1/0) at 0.16 eV; (0/−2) at 3.31 eV. That puts (+1/0) 5.98 eV and (0/−2) 2.82 eV below HSE06's conduction-band bottom. That study's energy at a charge of +1 isn't plain r²SCAN's, whose self-interaction tends to spread a carrier. The trapped hole's energy is taken from its orbital, as calculated in the same structure without that carrier. Not all of that study's levels are settled.", "At a charge of 0, it has 4 N at 2.00 to 2.06 Å, where Si had 4 N at 1.74 Å. At a charge of +1, with one unpaired electron and 72% of the atoms' spin on one N, it has 4 N at 1.99 to 2.16 Å, where Si had 4 N at 1.74 Å, and lies 0.3 Å off the site. At a charge of +2, it has 4 N at 2.06 to 2.34 Å, where Si had 4 N at 1.74 Å (of which 1 N is now 4.25 Å away), and lies 1.6 Å off the site, and one N atom has moved 0.9 Å away from the defect's site, and two N have formed a bond of 1.49 Å. At a charge of −2, it has 5 N at 2.24 to 2.73 Å, where Si had 4 N at 1.74 Å (of which 1 N is now 3.78 Å away), and lies 1.9 Å off the site.", "The defect's own relaxation in DD-RSH-CAM gained 0.10 eV at +2, 0.03 eV at +1, 0.01 eV at 0, 0.03 eV at −1 and 0.02 eV at −2.", "The following capture's numbers are only for information, and aren't settled, since its level isn't. At a charge of +1 the defect can capture an electron from the conduction-band bottom, which frees 6.78 eV. The atoms then move, by 2.5 amu^½ Å in mass-weighted distance, and give 0.99 eV to phonons, so the emission peaks at 5.78 eV. Of that relaxation, 0.24 eV is the correction for the cell's size, mostly for the ions' polarisation beyond it. The motion and its forces are only those within the cell. By the forces that set off that motion, the phonons' mean energy is 80 meV, and so the Huang–Rhys factor is 12. That makes the band 0.67 eV wide at half its height in the cold, and 0.70 eV at 300 K. The two states' parabolas cross 8.4 eV up, which is the classical barrier to capture without light. Any error in DD-RSH-CAM's gap passes into these energies.", "The search can miss holes that are trapped on separate anions, and the hybrid was given a further start for them only where its notes say so, on one choice of atoms. So a state with several holes may lie lower than any here, by some tenths of an eV or more, which would move or add levels on the valence band's side.", "This Pb has no valence electron left to give once the defect's charge is 0, so at +2 the further holes are on the host's atoms."]}, "run_times": ["HSE06 single point, with a search for lower states, in our DFT code (84 atoms): 182 s on 8 vCPUs (AMD EPYC).", "HSE06 relaxation, with a search for lower states, in our DFT code, 7 runs (84 atoms): 106 to 845 s each on 8 vCPUs (AMD EPYC, Intel Xeon).", "HSE06 band edges of the host in our DFT code (28 atoms): 16 s on 16 vCPUs (AMD EPYC).", "HSE06 relaxation of the host's own cell in our DFT code (28 atoms): 45 s on 8 vCPUs (AMD EPYC).", "HSE06 band edges of the host in our DFT code (28 atoms): 135 s on 8 vCPUs (Intel Xeon).", "DD-RSH-CAM single point, with a search for lower states, in our DFT code, 2 runs (84 atoms): 220 to 237 s each on 8 vCPUs (AMD EPYC, Intel Xeon).", "DD-RSH-CAM relaxation, with a search for lower states, in our DFT code, 7 runs (84 atoms): 117 to 2,471 s each on 8 vCPUs (AMD EPYC, Intel Xeon).", "DD-RSH-CAM band edges of the host in our DFT code (28 atoms): 34 s on 16 vCPUs (AMD EPYC).", "DD-RSH-CAM relaxation of the host's own cell in our DFT code (28 atoms): 90 s on 8 vCPUs (AMD EPYC).", "DD-RSH-CAM band edges of the host in our DFT code (28 atoms): 92 s on 8 vCPUs (AMD EPYC).", "HSE06 single point of a reference in our DFT code, 2 runs (1 to 2 atoms): 13 to 34 s each on 8 vCPUs (AMD EPYC).", "r²SCAN single point, with a search for lower states, in our DFT code, 4 runs (84 atoms): 33 to 116 s each on 8 vCPUs (AMD EPYC, Intel Xeon).", "r²SCAN single point of a reference in our DFT code, 2 runs (1 to 2 atoms): 3 s each on 8 vCPUs (AMD EPYC).", "G₀W₀ of the host in our DFT code (28 atoms): 11 s on 16 vCPUs (AMD EPYC).", "G₀W₀ of a doped supercell in our DFT code, 2 runs (84 atoms): 52 to 54 s each on 16 vCPUs (Intel Xeon)."]}